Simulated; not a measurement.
{"step": "CCHNCC* → CCHNC* + C*", "face": "Ni(111)", "about": "Part of a network of reactions for the thermal atomic layer deposition of Ni on itself. The slab was cut from the crystal at rev-vdW-DF2's lattice (a = 3.497 Å), and is 6.1 Å thick, with its lowest 50% of atoms held. It's a magnet in rev-vdW-DF2, with up to 0.7 μB on an atom, and the learned potentials that proposed its structures take no spin. In rev-vdW-DF2's tests of this slab with Cl, CO and an adatom, a finer k-mesh than the energies' moved an energy of adsorption by up to 0.01 eV (0.8%), a wider cell (where the site was the same) by 0.007 eV (0.4%), and more held layers by 0.01 eV (0.6%), where the percentages are of those energies' mean size. r²SCAN+rVV10 makes the clean slab a stronger magnet than rev-vdW-DF2 does (0.81 μB an atom against 0.65), and can stand apart on it: counted from CH₄ and H₂, it puts a C atom 0.48 eV higher, against at most 0.13 on the pure metals without spin.", "method": "Plane-wave PAW DFT in our DFT code. rev-vdW-DF2 made the structures and vibrations, from starts that learned potentials proposed, and r²SCAN+rVV10, optB88-vdW and RPBE are single points on those structures. optB88-vdW is close kin to rev-vdW-DF2, so their agreement shows little, and RPBE has no dispersion, so it binds large fragments too weakly. A star marks what is adsorbed. Each fragment is alone in its cell on a clean face, where a film that grows is crowded and rough. Energies are electronic, with no zero-point energy unless they say so. The slab is Ni64, with its lowest 32 atoms held, in a cell of 0.85 nm² by 22.5 Å, with a dipole correction. Its k-mesh is 2×2 shifted for structures and 3×3 shifted for energies, which are extrapolated from a Gaussian smearing of 0.2 eV. Each energy had a search for lower electronic states. rev-vdW-DF2's also tested for a magnet, and the other methods have spin only where it found one. Wavenumbers are with the slab held still, so by the reduced mass the stretch of a bond to one of its atoms is too low, by up to about half where that atom is much the lighter. Reactants and products are each at their lowest found, and apart, from runs that aren't among those timed here. Atoms count as bonded within 1.22 times the sum of their covalent radii plus 0.1 Å, and hollows of different stacking aren't told apart.", "search": "The learned potential PET-MAD began 18 scans and 40 guesses with the bonds half made, and refined the lowest, which it also tried at 24 other places. Another learned potential climbed from 32 copies of the lowest tops. DFT tried 4 of the lowest paths, and a lower one may exist. Moves between sites and conformers are taken to be faster than the step. One calculator jumped between all these structures, which is the likely cause of any warning on its trajectory's energy.", "known_errors": ["Against 15 barriers of small molecules on Ru, Rh, Ir and NiAl, derived from measurements (three are those of functionals that match molecular beams, one of them RPBE), the mean absolute error was 0.41 eV (46% of the mean size) in rev-vdW-DF2, 0.50 (55%) in r²SCAN+rVV10, 0.35 (39%) in optB88-vdW and 0.16 (18%) in RPBE. On average rev-vdW-DF2 put the 7 from the gas 0.56 eV (77%) too low, the 5 splittings on the surface 0.29 eV (31%) too low and the 3 recombinations 0.28 eV (22%) too high. In rev-vdW-DF2, 29 differences between them of over 0.2 eV (0.87 on average) were 58% off, and 86% had the right sign. So rev-vdW-DF2 missed our pass mark (0.2 eV and 25%, with differences under 50% off and 85% right in sign). RPBE met it. Trends between faces are barely tested. No measured case had a halogen, a precursor or a large ligand, or was on Mo or a silicide.", "A random 162 steps were searched again on PET-MAD alone, about three times as hard and from another seed. In rev-vdW-DF2 its top was over 0.1 eV lower (about 14% of a typical barrier) in 24, and that much higher in 11. Only 10 of the lower ones were converged saddles that lead to the products, and those were at most 0.5 eV lower.", "As a test of the program alone, VASP made r²SCAN+rVV10 single points on the same structures for 1099 steps of smaller fragments without spin. Its barriers differed from our DFT code's by a mean 0.004 eV (0.6% of their mean size), and by at most 0.03."], "outcome": "The top is a saddle that was converged on DFT's forces, with a negative curvature along its mode. DFT relaxations from its two sides gave the structures before and after it. Those could stop at 0.05 eV/Å, so either may be a shelf and no true minimum.", "top_above_the_reactants_eV": {"rev-vdW-DF2": 1.31, "r²SCAN+rVV10": 1.37, "optB88-vdW": 1.37, "RPBE": 1.43, "range": "0.12 eV, 9% of their mean size (0.06 eV without RPBE)"}, "reaction_energy_eV": {"rev-vdW-DF2": 0.31, "r²SCAN+rVV10": 0.44, "optB88-vdW": 0.34, "RPBE": 0.43, "range": "0.13 eV, 34% of their mean size (0.13 eV without RPBE)", "signs": "agree"}, "rates": {"about": "By transition-state theory, at kT/h over the highest in free energy of the top and the two sides, with no tunnelling, diffusion or count of equivalent paths. Where two fragments meet, a constant is per site, and is to be multiplied by both coverages. The adsorbate's atoms vibrate harmonically on a rigid slab, with imaginary modes and those under 50 cm⁻¹ raised to that, which understates the entropy of what is loosely bound.", "°C": [200, 300, 400], "forward": {"rev-vdW-DF2_zero_point_change_to_the_top_eV": -0.06, "rev-vdW-DF2_prefactor_over_the_top_at_300_°C_per_s": "3.3e+12", "log10_rate_constant_per_s": {"rev-vdW-DF2": [-0.9, 1.5, 3.2], "r²SCAN+rVV10": [-1.5, 1.0, 2.7], "optB88-vdW": [-1.6, 0.9, 2.7], "RPBE": [-2.1, 0.4, 2.3], "range": [1.2, 1.1, 0.9], "range_without_RPBE": [0.7, 0.6, 0.5]}}, "backward": {"rev-vdW-DF2_zero_point_change_to_the_top_eV": -0.03, "rev-vdW-DF2_prefactor_over_the_top_at_300_°C_per_s": "8.1e+12", "log10_rate_constant_per_s": {"rev-vdW-DF2": [2.5, 4.4, 5.7], "r²SCAN+rVV10": [3.3, 5.0, 6.2], "optB88-vdW": [2.2, 4.1, 5.5], "RPBE": [2.6, 4.4, 5.7], "range": [1.1, 0.9, 0.7], "range_without_RPBE": [1.1, 0.9, 0.7]}}}, "in_rev-vdW-DF2": {"apart": {"CCHNCC*": "C to 3 Ni (×2); C to 1 Ni", "C*": "C to 3 Ni", "CCHNC*": "C to 3 Ni (×2)"}, "along_the_path": {"before": {"eV_against_the_top_on_the_structures_mesh": -1.23, "parting_C1–C2_Å": 1.37, "bonded": "C to 3 Ni (×3)"}, "top": {"eV_against_the_top_on_the_structures_mesh": 0.0, "parting_C1–C2_Å": 1.98, "bonded": "C to 3 Ni (×3)"}, "after": {"eV_against_the_top_on_the_structures_mesh": -0.68, "parting_C1–C2_Å": 2.9, "bonded": "C to 3 Ni (×3)"}}, "at_the_top": {"bonds_to_the_slab_Å": {"C1–Ni(s)": [1.77, 1.82, 1.82], "C2–Ni(s)": [1.85, 1.93, 2.29], "C6–Ni(s)": [1.84, 1.89, 1.92]}, "own_bonds_Å": {"C2–N3": 1.3, "N3–C4": 1.36, "C4–H5": 1.09, "C4–C6": 1.41}, "bader_charge_e": -1.13, "bader_charges_e": {"C1": -0.45, "C2": 0.31, "N3": -1.11, "C4": 0.48, "H5": 0.09, "C6": -0.44}, "work_function_eV": {"clean": 5.33, "with_it": 5.31}, "d_band_centre_of_the_bonded_atoms_when_clean_eV": -1.46, "moment_of_the_cell_μB": {"clean": 41.45, "with_it": 38.01}, "largest_move_of_a_slab_atom_Å": 0.18, "wavenumbers_cm-1": "401i 140 256 301 371 395 415 452 486 527 565 702 797 1123 1181 1230 1372 3092", "structure_Å": "C1 0.00 0.00 1.13; C2 -1.04 -1.67 1.39; N3 -1.57 -1.92 2.55; C4 -2.90 -2.17 2.53; H5 -3.40 -2.45 3.46; C6 -3.53 -2.06 1.27; Ni(s) -1.13 0.83 0.05; Ni(s) 0.24 -1.47 0.08; Ni(s) 1.36 0.75 0.17; Ni(s) -1.04 -3.53 0.05; Ni(s) -2.32 -1.35 -0.03; Ni(s) -3.57 -3.53 0.08; Ni(s) -4.79 -1.35 0.13"}}, "run_times": ["a search for a fragment's poses with the learned potential PET-MAD (70 atoms): 674 s on 16 vCPUs (Intel Xeon).", "a search for a step's saddles with the learned potential PET-MAD (70 atoms): 748 s on 16 vCPUs (Intel Xeon).", "rev-vdW-DF2 search for a saddle and its ends in our DFT code, with the learned potential PET-MAD choosing the steps, 2 runs (70 atoms): 725 to 1,502 s each on 16 vCPUs (AMD EPYC).", "rev-vdW-DF2 relaxation of a slab in our DFT code (64 atoms): 78 s on 16 vCPUs (AMD EPYC).", "rev-vdW-DF2 single point on a slab in our DFT code, with a search for lower electronic states, 3 runs (64 to 70 atoms): 145 to 346 s each on 16 vCPUs (AMD EPYC, Intel Xeon).", "r²SCAN+rVV10 single point on a slab in our DFT code, with a search for lower electronic states, 2 runs (64 to 70 atoms): 550 to 1,302 s each on 16 vCPUs (Intel Xeon).", "optB88-vdW single point on a slab in our DFT code, with a search for lower electronic states, 2 runs (64 to 70 atoms): 158 to 430 s each on 16 vCPUs (AMD EPYC, Intel Xeon).", "RPBE single point on a slab in our DFT code, with a search for lower electronic states, 2 runs (64 to 70 atoms): 218 to 316 s each on 16 vCPUs (Intel Xeon).", "searches for saddles and their ends with a learned potential, and not DFT (70 atoms): 14 s on one shared H100.", "rev-vdW-DF2 force constants of an adsorbate by finite differences in our DFT code (70 atoms): 798 s on 16 vCPUs (AMD EPYC)."]}